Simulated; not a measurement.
{"formula": "Yb(OH)2Cl", "space_group": "Pnma", "property": "magnetic ground state among collinear orders", "method": {"name": "r²SCAN+rVV10", "program": "dft", "known_error": "On compounds of Ce, Yb and the actinides in our tests, it told rightly whether a magnet has a net moment or is an antiferromagnet in 29 of 41, and gave moments to 30 of 43 that have no magnetic order. Its competing phases and elements may have used any of our builds. Put on one zero, their energies agreed within 0.13 meV per atom in nine of ten, but about one magnetic run in fifty ended in another state."}, "notes": ["The moments are spins alone, and a site's is that within a sphere whose radius is about 0.4 of its atom's shortest bond.", "The values with spin–orbit coupling rest on a further run, with no atom moved and the spins started along c. All the others leave it out.", "r²SCAN binds trivalent Yb too weakly, by about 0.6 eV for each Yb atom beyond its usual error, and divalent YbCl₂ by 0.4, in our tests against measurement. It also puts Yb's filled 4f levels too high, which narrows the gap of a compound of divalent Yb or closes it.", "Beside the open 4f shell of trivalent Ce, Eu or Yb, the gap in r²SCAN+rVV10 usually opens at the 4f levels, and was 4 to 8 times too narrow in our tests on five oxides."], "caution": "Some of these results are doubtful; see the notes after them.", "values": {"magnetic_order": "antiferromagnetic", "kind_of_order_is_decided_in_this_method": false, "net_moment_μB_per_formula_unit": 0.0, "site_moments_μB": {"Yb": [0.94, -0.94]}, "with_spin_orbit": {"sizes_of_spin_moments_μB": {"Yb": 0.86}}, "without_it_on_the_same_k_points": {"sizes_of_spin_moments_μB": {"Yb": 0.94}}, "list_of_orders": [{"order": "the ground state's order (spins opposed in none of the Yb–Yb pairs at 3.53 Å, all at 3.77 Å, all at 3.80 Å and none at 6.04 Å)", "energy_meV_per_magnetic_atom": -1.3}, {"order": "spins opposed in none of the Yb–Yb pairs at 3.53 Å, all at 3.77 Å, all at 3.80 Å and all at 6.04 Å", "energy_meV_per_magnetic_atom": -1.3}, {"order": "spins opposed in none of the Yb–Yb pairs at 3.53 Å, all at 3.77 Å, none at 3.80 Å and half at 6.04 Å", "energy_meV_per_magnetic_atom": -1.0}, {"order": "spins opposed in none of the Yb–Yb pairs at 3.53 Å, half at 3.77 Å, half at 3.80 Å and half at 6.04 Å", "energy_meV_per_magnetic_atom": -0.6}, {"order": "parallel spins", "energy_meV_per_magnetic_atom": 0}, {"order": "spins opposed in all of the Yb–Yb pairs at 3.53 Å, half at 3.77 Å, half at 3.80 Å and half at 6.04 Å", "energy_meV_per_magnetic_atom": 0.3}]}, "structure": {"cell": {"a": 12.559, "b": 3.53, "c": 6.111}, "sites": [["Yb", "4c", 0.0546, 0.25, 0.2485], ["O", "4c", 0.0453, 0.25, 0.6322], ["O", "4c", 0.4185, 0.25, 0.4986], ["H", "4c", 0.1165, 0.25, 0.6937], ["H", "4c", 0.3453, 0.25, 0.4484], ["Cl", "4c", 0.2869, 0.25, 0.8946]], "relaxed_in": "r²SCAN+rVV10", "starting_structure": "a measured one from the Crystallography Open Database"}, "ground_state": {"method": "r²SCAN+rVV10", "program": "dft", "energy_above_hull_meV_per_atom": 0}, "notes_on_the_results": {"notes": ["By their coarse meshes of k-points, the list's energies can be several meV off.", "The magnetic order is undecided, since the lowest states are too close to rank with confidence. One of them has a net moment of 0.5 μB per formula unit, and the values are for another. Spins are parallel out to 3.53 Å, and opposed in all of the Yb–Yb pairs at 3.77 Å and in all at 3.80 Å. The spins form (100) layers 1.4 to 4.9 Å apart, two up and two down.", "This is the lowest state found from 14 collinear starts. The list's distances and energies, per Yb, are from rougher runs with fewer k-points, on the structure relaxed from parallel spins. With the full k-points, and relaxed only where that promised a gain, this state lies 1.3 meV per Yb below parallel spins. Relaxing this order promised next to no gain, so its structure is the one to which the parallel start relaxed. The gap depends on the order: in r²SCAN+rVV10 and on the same k-points, another state, with a net moment of 0.5 μB per formula unit, has a gap that is 0.07 eV narrower. The list leaves out further states, from −0.1 up."]}}